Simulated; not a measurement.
{"series": "Core levels of the products of the adsorption of O on H-ended (100) faces", "what_changes": "the semiconductor", "about": "These values are gathered from the members' own records, and the series may have further members that aren't given here. A pair of members is compared in the methods that have both. The methods disagree on it if two put it in opposite orders, each by more than any stated margin, and it's otherwise too close to tell if one is within that margin. Signs are counted likewise. A percentage is null where the mean size is within the margin. Agreement between methods doesn't show that they're right.", "quantities": [{"quantity": "O 1s binding energy from the clean face's vacuum level, in eV", "methods_and_checks": ["Plane-wave PAW DFT in VASP 6.6.1, as the difference of total energies with and without a core hole, corrected on a surface for the hole's periodic images. Each functional takes the same structure, which r²SCAN+rVV10 in our DFT code relaxed, mostly from a learned potential's proposal. Each element's binding energies are tied to one measured line, so the functionals' agreement on their size shows little, and it's their changes between members that test them. The runs have a frozen core, and on our test molecules r²SCAN's 2p shifts of Al, Si, P and S were on average 6 to 7% larger than all-electron PySCF's, by up to 0.6 eV, and some metals' were off by as large a share or more. A small shift whose initial- and final-state parts nearly cancel can be off by a larger one. A member with unlike atoms of an element gives the sort that its note names. Unless the quantity names an element, that atom can be of another element from one member to the next, as the one that binds comes first. Outside metals each face has its own zero, its vacuum level, so a change of binding energy between faces includes that of their potentials, and spectra wouldn't show it as it stands. Members can differ in their site and coverage, and their own records have the known errors."], "members": [{"member": "diamond(100)-(2×1), with one H on each dimer atom", "note": "1s of O in OH, bonded to H, and to C of the surface", "r²SCAN": 536.7, "HSE06": 536.66, "PBEsol": 536.75}, {"member": "Ge(100)-(2×1), with one H on each dimer atom", "note": "1s of O in OH, bonded to H, and to Ge of the surface", "r²SCAN": 535.95, "HSE06": 535.89, "PBEsol": 535.96}], "agreement": {"margin": 0.1, "all methods": {"on_each_member's_sign": {"agree": 2, "disagree": 0}, "on_each_pair's_order": {"agree": 1, "disagree": 0}}, "HSE06 against r²SCAN": {"on_each_member's_sign": {"agree": 2, "disagree": 0}, "on_each_pair's_order": {"agree": 1, "disagree": 0}, "mean_difference": -0.05, "mean_absolute_difference_as_percent_of_the_mean_size": 0.0, "mean_absolute_difference_in_changes_between_members_as_percent_of_their_mean_size": 2.7}, "PBEsol against r²SCAN": {"on_each_member's_sign": {"agree": 2, "disagree": 0}, "on_each_pair's_order": {"agree": 1, "disagree": 0}, "mean_difference": 0.03, "mean_absolute_difference_as_percent_of_the_mean_size": 0.0, "mean_absolute_difference_in_changes_between_members_as_percent_of_their_mean_size": 5.3}}}, {"quantity": "shift from the substrate's own line, of a surface atom that the species has changed, in eV", "methods_and_checks": ["Plane-wave PAW DFT in VASP 6.6.1, as the difference of total energies with and without a core hole, corrected on a surface for the hole's periodic images. Each functional takes the same structure, which r²SCAN+rVV10 in our DFT code relaxed, mostly from a learned potential's proposal. Each element's binding energies are tied to one measured line, so the functionals' agreement on their size shows little, and it's their changes between members that test them. The runs have a frozen core, and on our test molecules r²SCAN's 2p shifts of Al, Si, P and S were on average 6 to 7% larger than all-electron PySCF's, by up to 0.6 eV, and some metals' were off by as large a share or more. A small shift whose initial- and final-state parts nearly cancel can be off by a larger one. A member with unlike atoms of an element gives the sort that its note names. Unless the quantity names an element, that atom can be of another element from one member to the next, as the one that binds comes first. Outside metals each face has its own zero, its vacuum level, so a change of binding energy between faces includes that of their potentials, and spectra wouldn't show it as it stands. Members can differ in their site and coverage, and their own records have the known errors."], "members": [{"member": "diamond(100)-(2×1), with one H on each dimer atom", "note": "1s of surface C bonded to 3 C, and to O of the species", "r²SCAN": 1.58, "HSE06": 1.64, "PBEsol": 1.53}, {"member": "Ge(100)-(2×1), with one H on each dimer atom", "note": "3d5/2 of surface Ge bonded to 3 Ge, and to O of the species", "r²SCAN": 0.52, "HSE06": 0.53, "PBEsol": 0.47}], "agreement": {"margin": 0.1, "all methods": {"on_each_member's_sign": {"agree": 2, "disagree": 0}, "on_each_pair's_order": {"agree": 1, "disagree": 0}}, "HSE06 against r²SCAN": {"on_each_member's_sign": {"agree": 2, "disagree": 0}, "on_each_pair's_order": {"agree": 1, "disagree": 0}, "mean_difference": 0.035, "mean_absolute_difference_as_percent_of_the_mean_size": 3.3, "mean_absolute_difference_in_changes_between_members_as_percent_of_their_mean_size": 4.7}, "PBEsol against r²SCAN": {"on_each_member's_sign": {"agree": 2, "disagree": 0}, "on_each_pair's_order": {"agree": 1, "disagree": 0}, "mean_difference": -0.05, "mean_absolute_difference_as_percent_of_the_mean_size": 4.8, "mean_absolute_difference_in_changes_between_members_as_percent_of_their_mean_size": 0.0}}}]}